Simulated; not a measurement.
{"formula": "MnFe", "space_group": "Cm", "property": "altermagnetism and spin splitting", "method": {"name": "r²SCAN", "program": "dft", "known_error": "Its classing of a given order agreed with a second analysis for all 137 antiferromagnets in our tests, so it is as sure as the calculated order and structure."}, "notes": ["These values belong to the calculated collinear order, which may well not be the real one, and another order would have others.", "The remaining notes are on the crystal's structure and ground state.", "r²SCAN puts the magnetic metals Cr, Fe and Co too low in energy beside many of their compounds, so one that has been made can seem unstable, most of all where that element is among its competing phases.", "r²SCAN can give a metal moments that are too large, or that the real one lacks, and can choose the wrong order.", "r²SCAN's large moments on Mn made several metals' volumes over 5% too large in our tests."], "caution": "The crystal's structure or ground state is in some doubt; see the notes after the results.", "structure": {"cell": {"a": 9.121, "b": 2.976, "c": 5.923, "beta": 108.93}, "sites": [["Mn", "2a", 0, 0, 0], ["Mn", "2a", -0.0078, 0, 0.503], ["Mn", "2a", 0.3318, 0, 0.1681], ["Fe", "2a", 0.32, 0, 0.6641], ["Fe", "2a", 0.6657, 0, 0.3469], ["Fe", "2a", 0.6673, 0, 0.8258]], "relaxed_in": "r²SCAN", "starting_structure": "a calculated one from the Alexandria database"}, "values": {"is_altermagnet": false, "largest_spin_moment_within_a_sphere_μB": 3.37}, "ground_state": {"method": "r²SCAN", "program": "dft", "energy_above_hull_meV_per_atom": 64, "magnetic_order": "antiferromagnetic"}, "notes_on_the_results": {"notes": ["In the calculated order, spins are parallel out to 2.45 Å, and opposed in all of the Mn2–Mn3 pairs at 2.53 Å and in none of the Fe3–Mn2 pairs at 2.54 Å. An element's sites are numbered as they come in the structure. The real crystal's pattern can be another.", "It isn't an altermagnet, since a translation takes one spin's atoms to the other's, which makes the two spins' bands the same at every k-point. None of the orders that were searched is one.", "The remaining notes are on the crystal's structure and ground state.", "The crystal's relaxation moved far from the starting structure."]}}